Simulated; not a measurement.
{"formula": "V5Ge", "space_group": "Cmmm", "property": "plasma frequency and Fermi velocity", "method": {"name": "r²SCAN", "program": "The DFT code and BoltzTraP2 26.3.1", "known_error": "In our tests on 28 metals, its plasma frequencies missed the measured ones by 13% in the median and were mostly too high, most of all in the magnets Fe and FeSn, at 1.7 and 2.6 times the measured."}, "notes": ["BoltzTraP2 interpolated the bands from 1455 irreducible k-points. The sums over the Fermi surface are at 300 K, without spin–orbit coupling. The plasma frequency is Drude's, unscreened. All electrons are taken to have one mean free path λ, which isn't calculated. Correlations that make electrons heavier are left out.", "These are the figures of the magnetic order that is given, and can change much with that order."], "caution": "The crystal's structure or ground state is in some doubt; see the notes after the results.", "values": {"plasma_frequency_eV": 3.01, "rms_fermi_velocity_1e5_m_per_s": 2.42, "resistivity_times_mean_free_path_1e-16_ohm_m2": 14.7, "lowest_plasma_frequency_eV": 2.51, "highest_plasma_frequency_eV": 3.74, "resistivity_times_mean_free_path_along_best_axis_1e-16_ohm_m2": 9.36, "resistivity_times_mean_free_path_along_worst_axis_1e-16_ohm_m2": 21.2}, "structure": {"cell": {"a": 4.134, "b": 12.349, "c": 3.143}, "sites": [["V", "2a", 0, 0, 0], ["V", "4i", 0, 0.3278, 0], ["V", "4j", 0, 0.161, 0.5], ["Ge", "2c", 0.5, 0, 0.5]], "relaxed_in": "r²SCAN", "starting_structure": "a calculated one from the Alexandria database"}, "ground_state": {"method": "r²SCAN", "program": "dft", "energy_above_hull_meV_per_atom": 48, "magnetic_order": "antiferromagnetic", "kind_of_order_is_decided_in_this_method": false}, "notes_on_the_results": {"notes": ["The plasma frequency is 3.74 eV along c, 2.63 along a and 2.51 along b, with a root mean square of 3.01.", "The resistivity times λ is 9.36 × 10⁻¹⁶ Ω m² along c, 19.8 along a and 21.2 along b, with a harmonic mean of 14.7.", "The remaining notes are on the crystal's structure and ground state.", "The magnetic order is undecided, since the lowest states are too close to rank with confidence. Only some starts reach its moments, and DFT often gives such a metal moments that the real one lacks, so this one's may not be real."]}, "run_times": {"this_property": ["r²SCAN single point with band energies, 9 runs (12 atoms, 540 k-points, spin-polarised): from 31 s (bands at 93 k-points) to 37 s (bands at 485 k-points) on 16 vCPUs (AMD EPYC), summing to 5.3 min.", "BoltzTraP2, band interpolation and Boltzmann transport, 4 runs (12 atoms, 18 bands): from 5 s (93 irreducible k-points) to 14 s (1,455 irreducible k-points) on 4 vCPUs (Intel Xeon), summing to 31 s.", "Together these used 87 vCPU-minutes."]}}